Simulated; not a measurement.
{"series": "B in place of the Si on the dangling bonds in a stack of HfO₂ on Si(001)", "what_changes": "the site", "about": "These values are gathered from the members' own records, and the series may have further members that aren't given here. A pair of members is compared in the methods that have both. The methods disagree on it if two put it in opposite orders, each by more than any stated margin, and it's otherwise too close to tell if one is within that margin. Signs are counted likewise. A percentage is null where the mean size is within the margin. Agreement between methods doesn't show that they're right.", "quantities": [{"quantity": "the energy that passivation takes up, in eV, with atoms exchanged with their elements and the Fermi level at mid-gap in Si", "methods_and_checks": ["Plane-wave PAW DFT, with waves that fade out about a cutoff of 510 eV and end at 561, the one k-point (¼, ¼, ¼) and 0.01 eV of Gaussian smearing. The meta-GGA r²SCAN and the screened hybrid HSE06 each relaxed all the atoms, at a fixed lattice. The learned potential PET-MAD proposed the forms. Each defect is in its lowest held charge, and a group such as OH is whole unless a note says otherwise. A layer's band edges are calculated apart, in the same functional on a k-mesh, and lined up by the potential at its inner atoms. They are the bulk material's, and lack a thin layer's confinement, though a monolayer's are those of the lone sheet. A crystal's have r²SCAN's shift from spin–orbit coupling, which nothing else has, and a glass's lie in the tails of its bands. Against 10 measured activation energies of H₂'s reaction with dangling bonds and of the H's loss, with zero-point terms, HSE06 was 0.35 eV off on average (16% of their size). That missed our marks, but beat predicting no change between like cases. The others' mean misses were: HISS 0.36 eV (17%), r²SCAN 0.39 eV (18%). At the Si and Ge of a channel, its barriers counted from H₂ in the gas were on average 0.33 eV too low (21%), and its energies to free an H atom 0.48 eV too high (18%). Some of the measured barriers count from H₂ dissolved in the oxide, which could move that first error by 0.1 eV (6%) either way. Those are all in Si, SiGe, SiC or SiO₂, and no other material's, passivant's or step's energy was checked. r²SCAN's anharmonic X–H stretches were on average 2.6% from 12 measured ones, some of them on free surfaces. That failed our check, as it did no better between like cases than predicting no change. Against 10 measured levels of dangling bonds at Si and SiC under SiO₂, HSE06 was 0.58 eV off on average (28% of the gap). That failed our check, as it did no better between like cases than predicting no change. On Si its +1/0 levels were on average 0.31 eV too low (28%), and its 0/−1 levels 0.13 eV too high (12%). On SiC those of a C adatom over a second-layer C, which may not be the measured centre, were 2.01 eV too high (62%). Against 46 measured levels of main-group defects in bulk crystals, placed in the middle of such stacks' channels, HSE06 gave a value for 43, and was 0.13 eV off on average (7% of the gap). That missed our marks, but beat predicting no change between like cases. Against 24 measured levels of transition metals placed likewise, HSE06 was 0.18 eV off on average (13% of the gap). That passed our check. Against 9 measured levels in insulators, which are less surely assigned, HSE06 gave a value for 7, and was 0.54 eV off on average (8% of the insulator's calculated gap), mostly too low. That missed our marks, but beat predicting no change between like cases. Against 36 measured valence offsets at insulators, HSE06 was 0.73 eV off on average (36% of their size), mostly too low. That missed our marks, but beat predicting no change between like cases. HSE06's isotropic hyperfine couplings were a median of 22% from 9 measured ones. That missed our marks, but beat predicting no change between like cases. For HfO₂ on Si(001), the HSE06 barrier for holes from Si into amorphous HfO₂, as a mean over its interfaces, is 0.20 eV (8%) under the median of 6 laboratories' measurements, which span 0.6 eV. For HfO₂ on Si(001), the HSE06 barrier for electrons from the valence edge of Si into amorphous HfO₂, as a mean over its interfaces, is 0.07 eV (2%) under one laboratory's measurement. "], "members": [{"member": "a dangling bond on Si, backed by three Si, at H111, 0.6 Å into the Si from interface 1, the upper (001) face of Si under HfO₂", "note": "Bare: In r²SCAN charge +1 lies 0.39 eV lower, by its relaxation alone, once the defect has moved to a site nearby, which isn't counted here.", "HSE06": 0.64, "HISS": 0.73, "r²SCAN": 0.63}, {"member": "a dangling bond on Si, backed by three Si, at H124, 0.7 Å into the Si from interface 2, the lower (001) face of Si under HfO₂", "note": "At mid-gap HSE06 has the charge −1 when bare, and 0 with the passivant.", "HSE06": 1.1, "HISS": 1.06, "r²SCAN": 1.14}, {"member": "a dangling bond on Si, backed by two Si and one O, at H113, 0.5 Å into the Si from interface 1, the upper (001) face of Si under HfO₂", "HSE06": -0.06, "HISS": 0.02, "r²SCAN": 0.03}, {"member": "a dangling bond on Si, backed by two Si and one O, at H122, 0.6 Å into the Si from interface 2, the lower (001) face of Si under HfO₂", "HSE06": -0.44, "HISS": -0.38, "r²SCAN": -0.35}], "agreement": {"margin": 0.05, "all methods": {"on_each_member's_sign": {"agree": 3, "disagree": 0, "too_close_to_tell": 1}, "on_each_pair's_order": {"agree": 6, "disagree": 0}}, "HISS against HSE06": {"on_each_member's_sign": {"agree": 3, "disagree": 0, "too_close_to_tell": 1}, "on_each_pair's_order": {"agree": 6, "disagree": 0}, "mean_difference": 0.0475, "mean_absolute_difference_as_percent_of_the_mean_size": 12.1, "mean_absolute_difference_in_changes_between_members_as_percent_of_their_mean_size": 7.7}, "r²SCAN against HSE06": {"on_each_member's_sign": {"agree": 3, "disagree": 0, "too_close_to_tell": 1}, "on_each_pair's_order": {"agree": 6, "disagree": 0}, "mean_difference": 0.0525, "mean_absolute_difference_as_percent_of_the_mean_size": 10.3, "mean_absolute_difference_in_changes_between_members_as_percent_of_their_mean_size": 6.6}}}, {"quantity": "the level 0/−1 with the passivant, in eV over the valence edge of Si", "methods_and_checks": ["Plane-wave PAW DFT, with waves that fade out about a cutoff of 510 eV and end at 561, the one k-point (¼, ¼, ¼) and 0.01 eV of Gaussian smearing. The meta-GGA r²SCAN and the screened hybrid HSE06 each relaxed all the atoms, at a fixed lattice. The learned potential PET-MAD proposed the forms. Each defect is in its lowest held charge, and a group such as OH is whole unless a note says otherwise. A layer's band edges are calculated apart, in the same functional on a k-mesh, and lined up by the potential at its inner atoms. They are the bulk material's, and lack a thin layer's confinement, though a monolayer's are those of the lone sheet. A crystal's have r²SCAN's shift from spin–orbit coupling, which nothing else has, and a glass's lie in the tails of its bands. Against 10 measured activation energies of H₂'s reaction with dangling bonds and of the H's loss, with zero-point terms, HSE06 was 0.35 eV off on average (16% of their size). That missed our marks, but beat predicting no change between like cases. The others' mean misses were: HISS 0.36 eV (17%), r²SCAN 0.39 eV (18%). At the Si and Ge of a channel, its barriers counted from H₂ in the gas were on average 0.33 eV too low (21%), and its energies to free an H atom 0.48 eV too high (18%). Some of the measured barriers count from H₂ dissolved in the oxide, which could move that first error by 0.1 eV (6%) either way. Those are all in Si, SiGe, SiC or SiO₂, and no other material's, passivant's or step's energy was checked. r²SCAN's anharmonic X–H stretches were on average 2.6% from 12 measured ones, some of them on free surfaces. That failed our check, as it did no better between like cases than predicting no change. Against 10 measured levels of dangling bonds at Si and SiC under SiO₂, HSE06 was 0.58 eV off on average (28% of the gap). That failed our check, as it did no better between like cases than predicting no change. On Si its +1/0 levels were on average 0.31 eV too low (28%), and its 0/−1 levels 0.13 eV too high (12%). On SiC those of a C adatom over a second-layer C, which may not be the measured centre, were 2.01 eV too high (62%). Against 46 measured levels of main-group defects in bulk crystals, placed in the middle of such stacks' channels, HSE06 gave a value for 43, and was 0.13 eV off on average (7% of the gap). That missed our marks, but beat predicting no change between like cases. Against 24 measured levels of transition metals placed likewise, HSE06 was 0.18 eV off on average (13% of the gap). That passed our check. Against 9 measured levels in insulators, which are less surely assigned, HSE06 gave a value for 7, and was 0.54 eV off on average (8% of the insulator's calculated gap), mostly too low. That missed our marks, but beat predicting no change between like cases. Against 36 measured valence offsets at insulators, HSE06 was 0.73 eV off on average (36% of their size), mostly too low. That missed our marks, but beat predicting no change between like cases. HSE06's isotropic hyperfine couplings were a median of 22% from 9 measured ones. That missed our marks, but beat predicting no change between like cases. For HfO₂ on Si(001), the HSE06 barrier for holes from Si into amorphous HfO₂, as a mean over its interfaces, is 0.20 eV (8%) under the median of 6 laboratories' measurements, which span 0.6 eV. For HfO₂ on Si(001), the HSE06 barrier for electrons from the valence edge of Si into amorphous HfO₂, as a mean over its interfaces, is 0.07 eV (2%) under one laboratory's measurement. "], "members": [{"member": "a dangling bond on Si, backed by three Si, at H111, 0.6 Å into the Si from interface 1, the upper (001) face of Si under HfO₂", "note": "Bare: In r²SCAN charge +1 lies 0.39 eV lower, by its relaxation alone, once the defect has moved to a site nearby, which isn't counted here.", "HSE06": 0.85, "HISS": 1.12, "TASK": 0.73, "r²SCAN": 0.56}, {"member": "a dangling bond on Si, backed by three Si, at H124, 0.7 Å into the Si from interface 2, the lower (001) face of Si under HfO₂", "HSE06": 0.82, "HISS": 1.07, "TASK": 0.57, "r²SCAN": 0.51}], "agreement": {"margin": 0.05, "HISS against HSE06": {"on_each_member's_sign": {"agree": 2, "disagree": 0}, "on_each_pair's_order": {"agree": 0, "disagree": 0, "too_close_to_tell": 1}, "mean_difference": 0.26, "mean_absolute_difference_as_percent_of_the_mean_size": 31.1, "mean_absolute_difference_in_changes_between_members_as_percent_of_their_mean_size": null}, "TASK against HSE06": {"on_each_member's_sign": {"agree": 2, "disagree": 0}, "on_each_pair's_order": {"agree": 0, "disagree": 0, "too_close_to_tell": 1}, "mean_difference": -0.185, "mean_absolute_difference_as_percent_of_the_mean_size": 22.2, "mean_absolute_difference_in_changes_between_members_as_percent_of_their_mean_size": null}, "r²SCAN against HSE06": {"on_each_member's_sign": {"agree": 2, "disagree": 0}, "on_each_pair's_order": {"agree": 0, "disagree": 0, "too_close_to_tell": 1}, "mean_difference": -0.3, "mean_absolute_difference_as_percent_of_the_mean_size": 35.9, "mean_absolute_difference_in_changes_between_members_as_percent_of_their_mean_size": null}}}, {"quantity": "the level −1/−2 with the passivant, in eV over the valence edge of Si", "methods_and_checks": ["Plane-wave PAW DFT, with waves that fade out about a cutoff of 510 eV and end at 561, the one k-point (¼, ¼, ¼) and 0.01 eV of Gaussian smearing. The meta-GGA r²SCAN and the screened hybrid HSE06 each relaxed all the atoms, at a fixed lattice. The learned potential PET-MAD proposed the forms. Each defect is in its lowest held charge, and a group such as OH is whole unless a note says otherwise. A layer's band edges are calculated apart, in the same functional on a k-mesh, and lined up by the potential at its inner atoms. They are the bulk material's, and lack a thin layer's confinement, though a monolayer's are those of the lone sheet. A crystal's have r²SCAN's shift from spin–orbit coupling, which nothing else has, and a glass's lie in the tails of its bands. Against 10 measured activation energies of H₂'s reaction with dangling bonds and of the H's loss, with zero-point terms, HSE06 was 0.35 eV off on average (16% of their size). That missed our marks, but beat predicting no change between like cases. The others' mean misses were: HISS 0.36 eV (17%), r²SCAN 0.39 eV (18%). At the Si and Ge of a channel, its barriers counted from H₂ in the gas were on average 0.33 eV too low (21%), and its energies to free an H atom 0.48 eV too high (18%). Some of the measured barriers count from H₂ dissolved in the oxide, which could move that first error by 0.1 eV (6%) either way. Those are all in Si, SiGe, SiC or SiO₂, and no other material's, passivant's or step's energy was checked. r²SCAN's anharmonic X–H stretches were on average 2.6% from 12 measured ones, some of them on free surfaces. That failed our check, as it did no better between like cases than predicting no change. Against 10 measured levels of dangling bonds at Si and SiC under SiO₂, HSE06 was 0.58 eV off on average (28% of the gap). That failed our check, as it did no better between like cases than predicting no change. On Si its +1/0 levels were on average 0.31 eV too low (28%), and its 0/−1 levels 0.13 eV too high (12%). On SiC those of a C adatom over a second-layer C, which may not be the measured centre, were 2.01 eV too high (62%). Against 46 measured levels of main-group defects in bulk crystals, placed in the middle of such stacks' channels, HSE06 gave a value for 43, and was 0.13 eV off on average (7% of the gap). That missed our marks, but beat predicting no change between like cases. Against 24 measured levels of transition metals placed likewise, HSE06 was 0.18 eV off on average (13% of the gap). That passed our check. Against 9 measured levels in insulators, which are less surely assigned, HSE06 gave a value for 7, and was 0.54 eV off on average (8% of the insulator's calculated gap), mostly too low. That missed our marks, but beat predicting no change between like cases. Against 36 measured valence offsets at insulators, HSE06 was 0.73 eV off on average (36% of their size), mostly too low. That missed our marks, but beat predicting no change between like cases. HSE06's isotropic hyperfine couplings were a median of 22% from 9 measured ones. That missed our marks, but beat predicting no change between like cases. For HfO₂ on Si(001), the HSE06 barrier for holes from Si into amorphous HfO₂, as a mean over its interfaces, is 0.20 eV (8%) under the median of 6 laboratories' measurements, which span 0.6 eV. For HfO₂ on Si(001), the HSE06 barrier for electrons from the valence edge of Si into amorphous HfO₂, as a mean over its interfaces, is 0.07 eV (2%) under one laboratory's measurement. "], "members": [{"member": "a dangling bond on Si, backed by three Si, at H111, 0.6 Å into the Si from interface 1, the upper (001) face of Si under HfO₂", "note": "Bare: In r²SCAN charge +1 lies 0.39 eV lower, by its relaxation alone, once the defect has moved to a site nearby, which isn't counted here.", "HSE06": 1.61, "HISS": 2.04, "TASK": 1.55, "r²SCAN": 1.28}, {"member": "a dangling bond on Si, backed by three Si, at H124, 0.7 Å into the Si from interface 2, the lower (001) face of Si under HfO₂", "HSE06": 1.35, "HISS": 1.74, "TASK": 1.06, "r²SCAN": 1.11}], "agreement": {"margin": 0.05, "HISS against HSE06": {"on_each_member's_sign": {"agree": 2, "disagree": 0}, "on_each_pair's_order": {"agree": 1, "disagree": 0}, "mean_difference": 0.41, "mean_absolute_difference_as_percent_of_the_mean_size": 27.7, "mean_absolute_difference_in_changes_between_members_as_percent_of_their_mean_size": 15.4}, "TASK against HSE06": {"on_each_member's_sign": {"agree": 2, "disagree": 0}, "on_each_pair's_order": {"agree": 1, "disagree": 0}, "mean_difference": -0.175, "mean_absolute_difference_as_percent_of_the_mean_size": 11.8, "mean_absolute_difference_in_changes_between_members_as_percent_of_their_mean_size": 88.5}, "r²SCAN against HSE06": {"on_each_member's_sign": {"agree": 2, "disagree": 0}, "on_each_pair's_order": {"agree": 1, "disagree": 0}, "mean_difference": -0.285, "mean_absolute_difference_as_percent_of_the_mean_size": 19.3, "mean_absolute_difference_in_changes_between_members_as_percent_of_their_mean_size": 34.6}}}]}